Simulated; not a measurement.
{"formula": "Pd2MnSn", "space_group": "Fm-3m", "property": "relaxed structure and ground state", "method": {"name": "r²SCAN0", "program": "dft", "in_general": "The crystal is relaxed with density functional theory in a plane-wave PAW code, using r²SCAN0, a hybrid of r²SCAN with a quarter of exact exchange, with spin. DFT starts from a learned potential's guess (PET-MAD or PET-OMat) where that lies near the starting structure, and from the starting structure too where the guess goes far. A few collinear magnetic orders are tried wherever a moment survives, and the relaxation keeps the starting symmetry unless such an order lowers it. All this is at 0 K, for perfectly ordered crystals, without zero-point energy, spin–orbit coupling, a Hubbard U or long-range dispersion forces. Here r²SCAN relaxes each crystal first and searches its magnetic orders. r²SCAN0 then relaxes it again on a coarser k-mesh, and its energy is corrected to the usual mesh by the change that r²SCAN shows between the two. In HSE06, where we tested it, that leaves an error of about 2 meV per atom in an insulator, and up to 20 in a metal. Where both functionals give a crystal no moments and a gap of over 0.15 eV, and r²SCAN shows that the coarser mesh displaces its structure, that is corrected in the same way.", "caveats": ["In a magnetic alloy or element, r²SCAN0 has several states of the d orbitals, and one of lower symmetry may lie below this one. In our tests in HSE06 one did in four of eight such metals, by 0.04 to 0.21 eV per atom. Opposed spins can themselves lower the symmetry and reach such a state, so the difference between the two orders may be off by as much."]}, "notes": ["In a magnetic alloy or element, r²SCAN0 has several states of the d orbitals, and one of lower symmetry may lie below this one. In our tests in HSE06 one did in four of eight such metals, by 0.04 to 0.21 eV per atom. Opposed spins can themselves lower the symmetry and reach such a state, so the difference between the two orders may be off by as much.", "r²SCAN0 began from r²SCAN's result, and ran on a coarser k-mesh. Its energy is corrected to the usual mesh by the change that r²SCAN shows between the two, which in a metal leaves it uncertain by 5 to 20 meV per atom."], "values": {"volume_Å3_per_atom": 16.39, "density_g_per_cm3": 9.79, "formation_energy_eV_per_atom": -0.736, "band_gap_eV": 0.0, "magnetic_order": "ferromagnetic", "net_spin_moment_μB_per_formula_unit": 4.67, "largest_atomic_spin_moment_μB": 4.49}, "structure": {"cell": {"a": 6.401}, "sites": [["Pd", "8c", 0.25, 0.25, 0.25], ["Mn", "4a", 0, 0, 0], ["Sn", "4b", 0.5, 0.5, 0.5]], "relaxed_in": "r²SCAN0", "starting_structure": "a measured one from the Crystallography Open Database", "before_relaxation": {"space_group": "Fm-3m", "cell": {"a": 6.383}, "sites": [["Pd", "8c", 0.25, 0.25, 0.25], ["Mn", "4a", 0, 0, 0], ["Sn", "4b", 0.5, 0.5, 0.5]]}}, "measured": ["Measured at an unlisted temperature: a = 6.383 Å (Physica Status Solidi, Sectio A: Applied Research 3, 959, 1970; COD 1538726). The relaxed volume is 0.8% larger."], "notes_on_the_results": {"notes": ["Relaxed Pd₂MnSn: space group Fm-3m, 4 atoms in the primitive cell, 16.39 Å³ per atom, 9.79 g/cm³", "Neighbours: Pd has 4 Sn at 2.77 Å, 4 Mn at 2.77 Å and 6 Pd at 3.20 Å. Mn has 8 Pd at 2.77 Å and 6 Sn at 3.20 Å. Sn has 8 Pd at 2.77 Å and 6 Mn at 3.20 Å.", "Formation energy: −0.736 eV per atom, from fcc Pd (space group Fm-3m, ferromagnetic in the lowest state that our search found in r²SCAN0, unlike the real metal), antiferromagnetic δ-Mn (space group Im-3m, not its usual form) and grey Sn (space group Fd-3m).", "Magnetism: ferromagnetic, with a net moment of 4.67 μB per formula unit (μ₀M = 0.830 T). The moments within atomic spheres, whose radii are about 0.4 of each atom's shortest bond and so grow with it, are Pd 0.08, Mn 4.49, Sn −0.03 μB. r²SCAN searched the magnetic orders from five collinear starts, and its best with opposed spins was then relaxed in r²SCAN0 too. In r²SCAN0 that lies 12.0 meV per Mn above parallel spins, give or take 80 on these k-meshes, which is too little to rank them. In r²SCAN itself, the best order with opposed spins lies 39 meV per Mn above parallel spins.", "r²SCAN had relaxed the crystal to 16.30 Å³ per atom.", "Band gap (r²SCAN0): none, so it is a metal."]}, "run_times": {"this_calculation": ["r²SCAN single point, 9 runs (spin-polarised): from 4 s (4 atoms, 8×8×8 k-mesh, light settings) to 21 s (16 atoms, 128 k-points, light settings) on 4 vCPUs, summing to 89 s.", "r²SCAN single point, 3 runs (spin-polarised): from 9 s (8 atoms, 864 k-points) to 35 s (16 atoms, 1,024 k-points) on 16 vCPUs, summing to 63 s.", "r²SCAN relaxation, 3 runs (4 atoms, spin-polarised, 4 steps): from 7 s (8×8×8 k-mesh) to 25 s (16×16×16 k-mesh) on 4 vCPUs, summing to 42 s.", "r²SCAN relaxation (8 atoms, 256 k-points, spin-polarised, 5 steps): 8 s on 16 vCPUs (AMD EPYC).", "r²SCAN0 single point, 4 runs (spin-polarised): from 59 s (4 atoms, 8×8×8 k-mesh) to 5.9 min (8 atoms, 256 k-points) on 16 vCPUs (AMD EPYC), summing to 12 min.", "r²SCAN0 relaxation, 2 runs (spin-polarised, 4 steps): 4.1 min (4 atoms, 8×8×8 k-mesh) and 15 min (8 atoms, 256 k-points) on 16 vCPUs.", "Together these used 8.9 vCPU-hours."]}}